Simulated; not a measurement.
{"formula": "MgIr2Cu", "space_group": "C2/m", "property": "plasma frequency and Fermi velocity", "method": {"name": "r²SCAN", "program": "The DFT code and BoltzTraP2 26.3.1", "known_error": "In our tests on 28 metals, its plasma frequencies missed the measured ones by 13% in the median and were mostly too high, most of all in the magnets Fe and FeSn, at 1.7 and 2.6 times the measured."}, "notes": ["BoltzTraP2 interpolated the bands from 2822 irreducible k-points. The sums over the Fermi surface are at 300 K, without spin–orbit coupling. The plasma frequency is Drude's, unscreened. All electrons are taken to have one mean free path λ, which isn't calculated. Correlations that make electrons heavier are left out."], "caution": "The crystal's structure or ground state is in some doubt; see the notes after the results.", "structure": {"cell": {"a": 8.756, "b": 2.744, "c": 4.765, "beta": 100.75}, "sites": [["Mg", "2a", 0, 0, 0], ["Ir", "4i", 0.2452, 0, 0.7361], ["Cu", "2d", 0, 0.5, 0.5]], "relaxed_in": "r²SCAN", "starting_structure": "a calculated one from the Alexandria database"}, "values": {"plasma_frequency_eV": 4.84, "rms_fermi_velocity_1e5_m_per_s": 4.08, "resistivity_times_mean_free_path_1e-16_ohm_m2": 10.8, "lowest_plasma_frequency_eV": 2.82, "highest_plasma_frequency_eV": 6.3, "resistivity_times_mean_free_path_along_best_axis_1e-16_ohm_m2": 7.43, "resistivity_times_mean_free_path_along_worst_axis_1e-16_ohm_m2": 18.1}, "ground_state": {"method": "r²SCAN", "program": "dft", "energy_above_hull_meV_per_atom": 122, "magnetic_order": "none"}, "notes_on_the_results": {"notes": ["The plasma frequency is 6.30 eV along b, 4.76 at 2° from c and 2.82 at 2° from the normal to the bc plane, with a root mean square of 4.84. On their own k-mesh, these sums have 0.76 states per eV and atom at the Fermi level.", "The resistivity times λ is 7.43 × 10⁻¹⁶ Ω m² along b, 11.3 at 8° from c and 18.1 at 8° from the normal to the bc plane, with a harmonic mean of 10.8.", "The remaining notes are on the crystal's structure and ground state.", "Spin–orbit coupling takes the ground state's density of states at the Fermi level from 0.74 to 0.50 per eV per atom. So large a change may come from a sharp peak, and is then unreliable."]}, "run_times": {"this_property": ["r²SCAN single point with band energies, 3 runs (4 atoms, 784 k-points): from 16 s (bands at 320 k-points) to 29 s (bands at 396 k-points) on 4 vCPUs (Intel Xeon), summing to 73 s.", "r²SCAN single point with band energies, 3 runs (4 atoms, 784 k-points): from 11 s to 17 s (both of those: bands at 1,411 k-points) on 16 vCPUs (Intel Xeon), summing to 40 s.", "BoltzTraP2, band interpolation and Boltzmann transport, 3 runs (4 atoms, 6 bands): from 12 s (396 irreducible k-points) to 58 s (2,822 irreducible k-points) on 4 vCPUs (AMD EPYC), summing to 85 s.", "Together these used 21 vCPU-minutes."]}}